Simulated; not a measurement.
{"formula": "RbPbInTe3", "space_group": "Cmcm", "property": "electric field gradients and quadrupole couplings", "method": {"name": "r²SCAN+rVV10", "program": "dft", "known_error": "In our tests on 74 crystals, 83 quadrupole couplings of various elements lay typically 10% from the measured ones, and within 25% four times in five, though small ones can be far off."}, "notes": ["The gradients are for atoms at rest. Vzz is the tensor's principal value of largest size. A coupling is the size of eQVzz/h, for the isotope's tabulated quadrupole moment Q (Stone, IAEA, INDC(NDS)-0833, 2021). A site's number counts its element's sites in the structure's order.", "Spin–orbit coupling is left out, which can move the gradients at and beside Pb, In and Te. In our tests it moved some heavy elements' by next to nothing, and Bi's in Bi₂Se₃ by over half.", "We haven't compared a gradient at Pb with measurement, so the known error doesn't cover it.", "The remaining notes are on the crystal's structure and ground state.", "Without spin–orbit coupling, the gap in r²SCAN+rVV10 of a compound of Pb, Bi or Po can be far wider than the real one, as it is in PbTe and Bi₂Te₃.", "With spin–orbit coupling a gap in r²SCAN+rVV10 is usually too narrow, so it needn't be nearer the real one than the gap without."], "values": {"sites": {"Rb": {"Vzz_1e21_V_per_m2": 0.81, "asymmetry": 0.67, "isotope": "87Rb", "quadrupole_coupling_size_MHz": 2.63, "highest_NQR_line_MHz": 1.41}, "Pb": {"Vzz_1e21_V_per_m2": 11.0, "asymmetry": 0.12}, "In": {"Vzz_1e21_V_per_m2": -9.53, "asymmetry": 0.53, "Vzz_axis": "along c", "isotope": "115In", "quadrupole_coupling_size_MHz": 178, "highest_NQR_line_MHz": 29.0}, "Te1": {"Vzz_1e21_V_per_m2": 16.9, "asymmetry": 0.3}, "Te2": {"Vzz_1e21_V_per_m2": 32.2, "asymmetry": 0.04}}}, "structure": {"cell": {"a": 4.596, "b": 16.055, "c": 12.2}, "sites": [["Rb", "4c", 0, 0.2546, 0.25], ["Pb", "4a", 0, 0, 0], ["In", "4c", 0, 0.545, 0.25], ["Te", "4c", 0, 0.9341, 0.25], ["Te", "8f", 0, 0.3626, 0.5591]], "relaxed_in": "r²SCAN+rVV10", "starting_structure": "a calculated one from the Open Quantum Materials Database"}, "ground_state": {"method": "r²SCAN+rVV10", "program": "dft", "energy_above_hull_meV_per_atom": 36, "magnetic_order": "none"}, "notes_on_the_results": {"notes": ["By Löwdin's projections, In's p orbital along the axis of Vzz holds 0.62 electrons, and the two across it 0.58 each on average. These counts move charge from anions to cations, so they compare only between sites with like neighbours, and to about 0.03 electron. In our tests an imbalance of under 0.2 electron followed the gradient poorly."]}, "run_times": {"this_property": ["r²SCAN+rVV10 single point with electric field gradients (12 atoms, 96 k-points): 39 s on 4 vCPUs (Intel Xeon).", "r²SCAN+rVV10 single point (12 atoms, 96 k-points): 61 s on 4 vCPUs (Intel Xeon).", "Together these used 6.7 vCPU-minutes."]}}